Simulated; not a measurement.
{"formula": "CuGa(SO4)2", "space_group": "C2/m", "property": "band gap", "method": {"name": "HSE06, without phonons or spin–orbit coupling, but for the values that name the coupling", "program": "dft", "known_error": "In our tests on 80 compounds of Cu or Ag, HSE06 missed the measured gap by 0.35 eV on average, and was usually too narrow."}, "notes": ["HSE06's band edges were sought on its k-mesh, at points where the ground state's bands lie at or near their edges, and where its own levels pointed to a narrower gap. So a place that symmetry doesn't fix is usually taken from those bands, and is only rough.", "Coordinates of k are in the reciprocal axes of the conventional cell.", "The remaining notes are on the crystal's structure and ground state.", "r²SCAN binds monovalent Cu in oxides too weakly against divalent Cu and the metal, by about 0.1 eV for each Cu atom in our test against measurement. So it makes Cu₂O unstable against CuO and Cu, though the real one is stable."], "structure": {"cell": {"a": 8.051, "b": 5.131, "c": 7.43, "beta": 99.29}, "sites": [["Cu", "2a", 0, 0, 0], ["Ga", "2c", 0, 0, 0.5], ["S", "4i", 0.3256, 0, 0.2922], ["O", "4i", 0.2254, 0, 0.1109], ["O", "4i", 0.226, 0, 0.4422], ["O", "8j", 0.064, 0.2655, 0.6899]], "relaxed_in": "r²SCAN", "starting_structure": "a calculated one, made by putting other elements into a structure from the Materials Project or the Crystallography Open Database and relaxing it with the learned potential PET-OMat"}, "values": {"band_gap_eV": 3.75, "gap_type": "indirect", "valence_top_at": "near k = (0, 0.57, 0.5)", "conduction_bottom_at": "Γ", "least_direct_gap_eV": 3.92, "least_direct_gap_at": "Γ", "band_gap_with_spin_orbit_eV": 3.72}, "ground_state": {"method": "r²SCAN", "program": "dft", "energy_above_hull_meV_per_atom": 41, "band_gap_eV": 2.16, "magnetic_order": "none"}, "notes_on_the_results": {"notes": ["The gap with spin–orbit coupling is HSE06's, less the 0.03 eV that the coupling takes from the gap in r²SCAN on this structure."]}, "run_times": {"this_property": ["HSE06 single point with band energies (12 atoms, 64 k-points, bands at 4 k-points): 18 s on 16 vCPUs (AMD EPYC).", "r²SCAN+SOC single point with band energies (12 atoms, 64 k-points, with a search for the band edges over many further k-points): 13 s on 16 vCPUs (AMD EPYC).", "Together these used 8.3 vCPU-minutes.", "Of these, the runs added for a study of the band edges with spin–orbit coupling (methods run: r²SCAN+SOC) used 3.5 vCPU-minutes.", "A calculation may also rest on runs that weren't added for it."]}}